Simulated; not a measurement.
{"formula": "CsCu2VBr8", "space_group": "C2/m", "property": "band gap", "method": {"name": "HSE06, without phonons or spin–orbit coupling", "program": "dft", "known_error": "In our tests on 44 magnetic insulators of 3d metals, HSE06 missed the measured gap, mostly an edge of absorption, by 0.7 eV on average, and was usually too wide."}, "notes": ["HSE06 can hold up moments and open a false gap in a compound that is really a metal, as many with one d electron or a mixed valence are.", "Coordinates of k are in the reciprocal axes of the conventional cell.", "The remaining notes are on the crystal's structure and ground state.", "r²SCAN binds monovalent Cu in halides too weakly against divalent Cu and the metal, by 0.3 to 0.5 eV for each Cu atom in our tests against measurement. So it makes the real CuCl, CuBr and CuI unstable, and halides with less Cu too stable.", "Without a U, r²SCAN+rVV10 can turn an insulating oxide or halide with moments into a metal.", "r²SCAN+rVV10 can give a metal moments that are too large, or that the real one lacks, and can choose the wrong order."], "structure": {"cell": {"a": 10.439, "b": 7.11, "c": 9.797, "beta": 102.01}, "sites": [["Cs", "2a", 0, 0, 0], ["Cu", "4i", 0.3832, 0, 0.7018], ["V", "2c", 0, 0, 0.5], ["Br", "4i", 0.2347, 0, 0.4848], ["Br", "4i", 0.3344, 0, 0.9205], ["Br", "8j", 0.0415, 0.2457, 0.6876]], "relaxed_in": "r²SCAN+rVV10", "starting_structure": "a calculated one from the Alexandria database"}, "values": {"band_gap_eV": 0.72, "gap_type": "direct", "valence_top_at": "zone-boundary point k = (1, 0, −0.5)", "conduction_bottom_at": "zone-boundary point k = (1, 0, −0.5)", "least_direct_gap_eV": 0.72}, "ground_state": {"method": "r²SCAN+rVV10", "program": "dft", "energy_above_hull_meV_per_atom": 97, "band_gap_eV": 0.0, "magnetic_order": "ferrimagnetic"}, "notes_on_the_results": {"notes": ["Both edges belong to the spin of the positive moments.", "The structure was relaxed as a metal's, since r²SCAN+rVV10 leaves it no gap."]}, "run_times": {"this_property": ["HSE06 single point with band energies, 2 runs (12 atoms, 48 k-points, spin-polarised): 53 s (bands at 5 k-points) and 2.1 min (bands at 10 k-points) on 16 vCPUs (Intel Xeon).", "HSE06 single point with band energies (12 atoms, 48 k-points, bands at 10 k-points, spin-polarised): 75 s on 32 vCPUs (Intel Xeon).", "PBEsol+U single point, 6 runs (12 atoms, 9 k-points, spin-polarised): 9 to 15 s each on 4 vCPUs (Intel Xeon), summing to 65 s.", "PBEsol+U search for the lowest filling of the orbitals (12 atoms, 9 k-points, spin-polarised, light settings): 92 s on 4 vCPUs (Intel Xeon).", "Together these used 98 vCPU-minutes."]}}